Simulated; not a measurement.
{"formula": "MgMoO4", "space_group": "P2/c", "property": "band gap", "method": {"name": "HSE06, without phonons or spin–orbit coupling, but for the values that name the coupling", "program": "dft", "known_error": "In our tests on 25 oxides of early transition metals to which it gave 2 to 4 eV, HSE06 missed the measured gap, mostly an edge of absorption, by 0.4 eV on average, and was usually too wide."}, "notes": ["Coordinates of k are in the reciprocal axes of the conventional cell."], "caution": "The crystal's structure or ground state is in some doubt; see the notes after the results.", "structure": {"cell": {"a": 4.69, "b": 5.701, "c": 4.884, "beta": 89.97}, "sites": [["Mg", "2e", 0, 0.1768, 0.25], ["Mo", "2f", 0.5, 0.6895, 0.25], ["O", "4g", 0.2438, 0.1217, 0.5975], ["O", "4g", 0.2836, 0.3932, 0.0592]], "relaxed_in": "r²SCAN", "starting_structure": "a calculated one from the Materials Cloud three-dimensional crystals database, as copied in the data set Massive Atomic Diversity"}, "values": {"band_gap_eV": 3.95, "gap_type": "direct", "valence_top_at": "zone-boundary point k = (0, 0.5, 0)", "conduction_bottom_at": "zone-boundary point k = (0, 0.5, 0)", "least_direct_gap_eV": 3.95, "band_gap_with_spin_orbit_eV": 3.95}, "measured": ["Measured on MgMoO4 (C2/m): band gap 4.97 eV (single crystal, optical absorption edge).", "Measured on MgMoO4 (C2/m): optical gap 4.97 eV (the energy at which the edge's Urbach tails converge, from 100 to 500 K, by optical absorption, on a single crystal)."], "ground_state": {"method": "r²SCAN", "program": "dft", "energy_above_hull_meV_per_atom": 6, "band_gap_eV": 2.91, "magnetic_order": "none"}, "notes_on_the_results": {"notes": ["Spin–orbit coupling doesn't change the gap in r²SCAN on this structure, and so is taken not to change HSE06's.", "The remaining notes are on the crystal's structure and ground state.", "The crystal lies 6 meV per atom above another structure of this formula, a measured one (COD 2300504) in space group C2/m."]}, "run_times": {"this_property": ["HSE06 single point with band energies (12 atoms, 72 k-points, bands at 5 k-points): 50 s on 16 vCPUs (AMD EPYC).", "r²SCAN+SOC single point with band energies (12 atoms, 72 k-points, with a search for the band edges): 60 s on 16 vCPUs (AMD EPYC).", "Together these used 29 vCPU-minutes.", "Of these, the runs added for a study of the band edges with spin–orbit coupling used 16 vCPU-minutes."]}}